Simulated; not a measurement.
{"formula": "Sr8PdAg2", "space_group": "C2/m", "property": "Bader charges", "method": {"name": "r²SCAN, with Bader's analysis of the density", "program": "our DFT code", "known_error": "In our tests on over 100 crystals, our DFT code's and VASP's mean charges of an element differed by 0.01 e in the median, and by about 0.3 e at most, in perchlorates, where our DFT code's match a calculation with all the electrons."}, "notes": ["Sites are numbered by element in the order of the structure's list, and are given only where an element's atoms differ by 0.05 e or more.", "A Bader charge is not an oxidation state: in a salt it's usually smaller, and in an alloy it also counts how the atoms share the space.", "Our own script averages the atoms' charges, and gives any maximum of the density on a bond between two like atoms of a non-metal or metalloid to those atoms.", "Electrons between the atoms, as in an electride, count as an atom's unless the density has a maximum there."], "structure": {"cell": {"a": 13.717, "b": 9.835, "c": 7.486, "beta": 107.91}, "sites": [["Sr", "4i", 0.1316, 0, 0.7479], ["Sr", "4i", 0.4189, 0, 0.2225], ["Sr", "8j", 0.144, 0.2049, 0.246], ["Pd", "2a", 0, 0, 0], ["Ag", "4i", 0.3167, 0, 0.5596]], "relaxed_in": "r²SCAN", "starting_structure": "a calculated one from the Alexandria database"}, "values": {"mean_charges_e": {"Sr": 0.93, "Pd": -2.72, "Ag": -2.37}, "charges_of_unlike_sites_e": {"Sr1": 0.82, "Sr2": 0.84, "Sr3": 1.04}, "mean_basin_volumes_Å3": {"Sr": 35.4, "Pd": 64.4, "Ag": 66.4}}, "ground_state": {"method": "r²SCAN", "program": "our DFT code", "energy_above_hull_meV_per_atom": 34, "magnetic_order": "none"}, "run_times": {"this_property": ["Our DFT code, r²SCAN single point with Bader charges (11 atoms, 175 k-points): 17 s on 16 vCPUs (AMD EPYC)."]}}